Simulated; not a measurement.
{"formula": "BaMg4Ag2", "space_group": "R-3m", "property": "plasma frequency and Fermi velocity", "method": {"name": "r²SCAN", "program": "The DFT code and BoltzTraP2 26.3.1", "known_error": "In our tests on 28 metals, its plasma frequencies missed the measured ones by 13% in the median and were mostly too high, most of all in the magnets Fe and FeSn, at 1.7 and 2.6 times the measured."}, "notes": ["BoltzTraP2 interpolated the bands from 319 irreducible k-points. The sums over the Fermi surface are at 300 K, without spin–orbit coupling. The plasma frequency is Drude's, unscreened. All electrons are taken to have one mean free path λ, which isn't calculated. Correlations that make electrons heavier are left out."], "caution": "The crystal's structure or ground state is in some doubt; see the notes after the results.", "values": {"plasma_frequency_eV": 4.89, "rms_fermi_velocity_1e5_m_per_s": 6.83, "resistivity_times_mean_free_path_1e-16_ohm_m2": 15.8, "lowest_plasma_frequency_eV": 2.71, "highest_plasma_frequency_eV": 5.68, "resistivity_times_mean_free_path_along_best_axis_1e-16_ohm_m2": 12.0, "resistivity_times_mean_free_path_along_worst_axis_1e-16_ohm_m2": 43.5}, "structure": {"cell": {"a": 4.852, "c": 26.922}, "sites": [["Ba", "3a", 0, 0, 0], ["Mg", "6c", 0, 0, 0.1397], ["Mg", "6c", 0, 0, 0.4355], ["Ag", "6c", 0, 0, 0.2414]], "relaxed_in": "r²SCAN", "starting_structure": "a calculated one from the Alexandria database"}, "ground_state": {"method": "r²SCAN", "program": "dft", "energy_above_hull_meV_per_atom": 44, "magnetic_order": "none"}, "notes_on_the_results": {"notes": ["The plasma frequency is 5.68 eV in the ab plane and 2.71 along c, with a root mean square of 4.89. On their own k-mesh, these sums have 0.51 states per eV and atom at the Fermi level.", "The resistivity times λ is 12.0 × 10⁻¹⁶ Ω m² in the ab plane and 43.5 along c, with a harmonic mean of 15.8.", "The remaining notes are on the crystal's structure and ground state.", "The crystal lies 44 meV per atom above another structure of this formula, one from Alexandria in space group P4_2/mnm."]}, "run_times": {"this_property": ["r²SCAN single point with band energies, 2 runs (7 atoms, 256 k-points): 14 s (bands at 50 k-points) and 21 s (bands at 132 k-points) on 4 vCPUs (Intel Xeon).", "r²SCAN single point with band energies, 3 runs (7 atoms, 256 k-points): from 7 s to 9 s (both of those: bands at 320 k-points) on 16 vCPUs (Intel Xeon), summing to 24 s.", "BoltzTraP2, band interpolation and Boltzmann transport, 3 runs (7 atoms, 6 bands): from 11 s (319 irreducible k-points) to 15 s (132 irreducible k-points) on 4 vCPUs (AMD EPYC), summing to 38 s.", "Together these used 11 vCPU-minutes."]}}